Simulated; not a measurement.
{"formula": "BiZnO2F", "space_group": "P4mm", "property": "relaxed structure and formation energy", "method": {"name": "r²SCAN", "program": "dft", "known_error": "On layered and molecular crystals in our tests, it missed measured formation enthalpies by 0.09 eV per atom on average, and without dispersion forces made volumes 4% too large. Its competing phases and elements may have used any of our builds. Put on one zero, their energies agreed within 0.13 meV per atom in nine of ten, but about one magnetic run in fifty ended in another state."}, "notes": ["A learned potential took the relaxation's first steps, and DFT finished it. No distortion of lower symmetry was looked for, except any that an order of spins or orbitals brings, so the crystal may be unstable against one.", "The values with spin–orbit coupling rest on a further run, with no atom moved. All the others leave it out. In our tests on four compounds of Pb, formation energies lay 0.12 eV per atom below measured enthalpies on average without the coupling, and 0.03 below with it.", "The hull is built from a list of measured and predicted phases of these elements, in the same method. Most of those were relaxed by a learned potential and then loosely by DFT, which in a few left the potential's cell as it was.", "Without spin–orbit coupling, which lowers free atoms of Tl, Pb, Bi and Po, the cohesive energy is too high.", "Our list of phases has no other structure of this formula, so none was compared.", "The gap of an oxide of Zn, Cd, In or tetravalent Sn in r²SCAN is often half the real one.", "With spin–orbit coupling a gap in r²SCAN is usually too narrow, so it needn't be nearer the real one than the gap without."], "values": {"formation_energy_eV_per_atom": -1.795, "energy_above_hull_meV_per_atom": 27, "cohesive_energy_eV_per_atom": 3.86, "band_gap_eV": 1.54, "gap_is_direct": false, "least_direct_gap_eV": 2.95, "density_g_per_cm3": 7.47, "volume_Å3_per_atom": 14.47, "magnetic_order": "none", "formation_energy_with_spin_orbit_eV_per_atom": -1.709, "band_gap_with_spin_orbit_eV": 1.34, "least_direct_gap_with_spin_orbit_eV": 2.68, "dimensions_of_bonding": 2, "is_polar": true, "nearest_neighbours_Å": {"Zn–F": 1.94, "Zn–O": 2.04, "Bi–O": 2.23}, "neighbours": {"Bi": "4 O at 2.23 Å and 4 F at 2.93 Å", "Zn": "1 F at 1.94 Å and 4 O at 2.04 Å [ZnFO₄ square pyramid]", "O": "2 Zn at 2.04 Å and 2 Bi at 2.23 Å", "F": "1 Zn at 1.94 Å and 4 Bi at 2.93 Å"}, "shortest_distances_of_other_pairs_Å": {"Bi–Zn": 3.28, "Bi–Bi": 3.82, "Zn–Zn": 3.82}, "lowest_mixture_of_other_formulas": [{"formula": "BiOF", "space_group": "Pbcm", "share_of_atoms": 0.6, "formation_energy_eV_per_atom": -1.946, "structure_is_by_analogy": true}, {"formula": "ZnO", "space_group": "P6_3mc", "share_of_atoms": 0.4, "formation_energy_eV_per_atom": -1.636, "structure_is_from": "the Materials Project"}], "energy_above_that_mixture_meV_per_atom": 27}, "structure": {"cell": {"a": 3.823, "c": 4.951}, "sites": [["Bi", "1a", 0, 0, 0], ["Zn", "1b", 0.5, 0.5, 0.3766], ["O", "2c", 0.5, 0, 0.2331], ["F", "1b", 0.5, 0.5, 0.7693]], "relaxed_in": "r²SCAN", "before_relaxation": {"source": "a calculated one from the Open Quantum Materials Database", "space_group": "P4mm", "cell": {"a": 3.819, "c": 4.762}, "sites": [["Bi", "1a", 0, 0, 0], ["Zn", "1b", 0.5, 0.5, 0.3906], ["O", "2c", 0.5, 0, 0.2485], ["F", "1b", 0.5, 0.5, 0.8016]]}}, "notes_on_the_results": {"notes": ["Through its 4 O and 4 F, Bi shares faces with 4 Bi, edges with 4 Zn, and corners with 4 Bi and 4 Zn. Through its 4 O and 1 F, Zn shares edges with 4 Bi, and corners with 4 Bi and 4 Zn (Zn–O–Zn 139°).", "The strongest bonds, judged by their lengths, form layers, and the shortest contact between those is Bi–F at 2.93 Å. The longer bonds between the layers would make it count as three-dimensional if all were about 0.1 Å shorter, so calling it layered says little about how firmly the layers hold.", "The formation energy is relative to rhombohedral Bi, hcp Zn, O₂ molecules and F₂ molecules.", "The BiOF in the mixture lies 2 meV per atom below a measured form, which is in space group P4/nmm (COD 1008842).", "No moments survive from a start with parallel spins.", "The band gap is indirect, from M to Z. The least direct gap lies at Z."]}, "run_times": {"relaxation_and_ground_state": ["The learned potential PET-MAD, first guess at the structure, which DFT may not use (5 atoms): 15 s on 4 vCPUs (AMD EPYC).", "r²SCAN single point, 2 runs (5 atoms): 5 s (150 k-points, spin-polarised) and 5 s (72 k-points) on 4 vCPUs (AMD EPYC).", "r²SCAN relaxation, 2 runs (5 atoms): 9 s (150 k-points, 7 steps) and 9 s (490 k-points, 2 steps) on 4 vCPUs (AMD EPYC).", "r²SCAN single point with band energies, 2 runs (5 atoms, 150 k-points): 4 s (bands at 19 k-points) and 7 s (bands at 98 k-points) on 4 vCPUs (AMD EPYC).", "r²SCAN+SOC single point with band energies, 2 runs (5 atoms, 72 k-points): 9 s (bands at 11 k-points) and 10 s (with a search for the band edges over many further k-points) on 4 vCPUs (AMD EPYC).", "Together these used 4.9 vCPU-minutes."]}}